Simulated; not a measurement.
{"formula": "Ba8SbP4", "space_group": "C2/m", "property": "plasma frequency and Fermi velocity", "method": {"name": "r²SCAN+rVV10", "program": "The DFT code and BoltzTraP2 26.3.1", "known_error": "In our tests on 28 metals, its plasma frequencies missed the measured ones by 13% in the median and were mostly too high, most of all in the magnets Fe and FeSn, at 1.7 and 2.6 times the measured."}, "notes": ["BoltzTraP2 interpolated the bands from 2655 irreducible k-points. The sums over the Fermi surface are at 300 K, without spin–orbit coupling. The plasma frequency is Drude's, unscreened. All electrons are taken to have one mean free path λ, which isn't calculated. Correlations that make electrons heavier are left out.", "These are the figures of the magnetic order that is given, and can change much with that order."], "caution": "Some of these results are doubtful; see the notes after them.", "structure": {"cell": {"a": 16.268, "b": 9.307, "c": 11.24, "beta": 133.54}, "sites": [["Ba", "4i", 0.0037, 0, 0.3154], ["Ba", "4i", 0.4739, 0, 0.2814], ["Ba", "8j", 0.2318, 0.2281, 0.2929], ["Sb", "2a", 0, 0, 0], ["P", "4h", 0, 0.2604, 0.5], ["P", "4i", 0.277, 0, 0.5512]], "relaxed_in": "r²SCAN+rVV10", "starting_structure": "a calculated one from the Alexandria database"}, "values": {"plasma_frequency_eV": 0.71, "rms_fermi_velocity_1e5_m_per_s": 2.38, "resistivity_times_mean_free_path_1e-16_ohm_m2": 245, "lowest_plasma_frequency_eV": 0.16, "highest_plasma_frequency_eV": 1.18, "resistivity_times_mean_free_path_along_best_axis_1e-16_ohm_m2": 91.5, "resistivity_times_mean_free_path_along_worst_axis_1e-16_ohm_m2": null}, "ground_state": {"method": "r²SCAN+rVV10", "program": "dft", "energy_above_hull_meV_per_atom": 110, "magnetic_order": "antiferromagnetic"}, "notes_on_the_results": {"notes": ["The plasma frequency is 1.18 eV along b, 0.32 normal to the bc plane and 0.16 along c, with a root mean square of 0.71. On their own k-mesh, these sums have 0.16 states per eV and atom at the Fermi level.", "The resistivity times λ is 91.5 × 10⁻¹⁶ Ω m² along b, 942 normal to the bc plane and 3800 along c, with a harmonic mean of 245. A product of over 999 isn't given as a value, since it is only rough, and the k-mesh's noise can make it far too low.", "A plasma frequency under 0.2 eV may be mostly the k-mesh's noise.", "Its free electrons move almost only along one direction. Such a metal often opens a gap by a Peierls distortion, which needs a larger cell or less symmetry than the relaxation allows.", "In this method it has few carriers, whose number rests on a slight overlap of the bands, so these figures are only rough.", "The remaining notes are on the crystal's structure and ground state.", "Each spin is spread over several atoms or lies between them. The spin density's absolute value adds up to 0.89 μB per formula unit, and the moments within atomic spheres, without their signs, to 0.06. The state that counts as parallel spins has a net moment of 0.94 μB per formula unit. DFT often gives a metal weak moments that the real one lacks, so this one's may not be real.", "The ground state's bands, in r²SCAN+rVV10, touch or overlap only slightly, and that functional can close a real gap."]}, "run_times": {"this_property": ["r²SCAN+rVV10 single point with band energies, 16 runs (26 atoms, 90 k-points, spin-polarised): from 2.0 min (bands at 24 k-points) to 11 min (bands at 364 k-points) on 16 vCPUs (Intel Xeon), summing to 1.9 h.", "BoltzTraP2, band interpolation and Boltzmann transport, 6 runs (26 atoms, 6 bands): from 3 s (24 irreducible k-points) to 36 s (2,655 irreducible k-points) on 16 vCPUs, summing to 56 s.", "Together these used 31 vCPU-hours."]}}